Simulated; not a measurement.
{"formula": "BaScGa", "space_group": "P4/nmm", "property": "electric field gradients and quadrupole couplings", "method": {"name": "r²SCAN", "program": "dft", "known_error": "In our tests on 74 crystals, 83 quadrupole couplings of various elements lay typically 10% from the measured ones, and within 25% four times in five, though small ones can be far off."}, "notes": ["The gradients are for atoms at rest. Vzz is the tensor's principal value of largest size. A coupling is the size of eQVzz/h, for the isotope's tabulated quadrupole moment Q (Stone, IAEA, INDC(NDS)-0833, 2021)."], "caution": "Some of these results are doubtful; see the notes after them.", "values": {"sites": {"Ba": {"Vzz_1e21_V_per_m2": -0.99, "asymmetry": 0.0, "isotope": "137Ba", "quadrupole_coupling_size_MHz": 5.64, "highest_NQR_line_MHz": 2.82}, "Sc": {"Vzz_1e21_V_per_m2": 2.63, "asymmetry": 0.0, "isotope": "45Sc", "quadrupole_coupling_size_MHz": 14.0, "highest_NQR_line_MHz": 2.99}, "Ga": {"Vzz_1e21_V_per_m2": 4.73, "asymmetry": 0.0, "Vzz_axis": "along c", "isotope": "69Ga", "quadrupole_coupling_size_MHz": 19.5, "highest_NQR_line_MHz": 9.77}}}, "structure": {"origin_choice": 2, "cell": {"a": 4.952, "c": 7.557}, "sites": [["Ba", "2c", 0.25, 0.25, 0.3641], ["Sc", "2a", 0.75, 0.25, 0], ["Ga", "2c", 0.25, 0.25, 0.8176]], "relaxed_in": "r²SCAN", "starting_structure": "a calculated one from the Alexandria database"}, "ground_state": {"method": "r²SCAN", "program": "dft", "energy_above_hull_meV_per_atom": 14, "magnetic_order": "none"}, "notes_on_the_results": {"notes": ["By Löwdin's projections, Ga's p orbital along the axis of Vzz holds 0.91 electrons, and the two across it 1.00 each on average. These counts move charge from anions to cations, so they compare only between sites with like neighbours, and to about 0.03 electron. In our tests an imbalance of under 0.2 electron followed the gradient poorly.", "At Ba and Sc, a coarser mesh of k-points may change the gradient by up to a quarter, or by 0.04 × 10²¹ V/m² where it is small."]}, "run_times": {"this_property": ["r²SCAN single point with electric field gradients (6 atoms, 2,268 k-points): 11 s on 16 vCPUs (AMD EPYC).", "r²SCAN single point with electric field gradients (6 atoms, 972 k-points): 15 s on 4 vCPUs (AMD EPYC).", "r²SCAN single point (6 atoms, 490 k-points): 17 s on 4 vCPUs (AMD EPYC).", "Together these used 5.1 vCPU-minutes."]}}